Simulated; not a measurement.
{"material": "amorphous In₄₄Sn₂₉Zn₂₁W₆ oxide", "family": "amorphous oxide semiconductors", "design": {"base": "In", "second": "Zn", "second_percent": 21, "third": "Sn", "third_percent": 29, "fourth": "W", "fourth_percent": 6}, "nominal_atomic_percent": {"In": 16.73, "O": 61.98, "Sn": 11.03, "W": 2.28, "Zn": 7.98}, "method": "One cell of this glass, which learned potentials quenched from the melt and DFT then relaxed. One cell's values scatter about the glass's. Springs kept the hot anions from pairing. So fast a quench leaves more disorder than a real glass has, and the composition may really crystallise or unmix. VASP then calculated the cells in r²SCAN+rVV10 at one k-point, without spin. A cell counts as relaxed if no force is over 0.15 eV/Å. A learned potential proposes how the ions follow a strain or a field, and directions in which it slides are pinned. That can leave one cell's modulus a fifth too high. The moduli are Voigt's averages, an upper bound. Neighbours are counted within 1.32 times the cation's usual distance to its three nearest anions, and their means are over the cations. The mean bond length averages each kind of bond's median. The formation energy is from the elements' crystals and molecules, whose runs had their own cutoff and k-meshes, with no correction. The electrons' responses are plain r²SCAN's. ε∞ is from our DFT code, by perturbation theory on a 3×3×3 mesh, with the cells as VASP had relaxed them. The ions' part of κ is VASP's, with Born charges from a finite field at one k-point. The spectrum is VASP's, of independent electrons on a 3×3×3 mesh, with the empty bands raised by HSE06's shift. Tauc's line is fitted where α is 30,000 to 200,000 per cm, and no gap is given where it ends well below the cells' lowest transitions. The index is at 633 nm, from our DFT code's ε∞, with that spectrum's dispersion.", "check_against_measurements": {"summary": "Against measurements on dense films and bulk glasses of oxides and oxynitrides, this method's mean error, and its root-mean-square error in a change, were: density 1% low and 5% (45 cases); Young's modulus 18% low and 21% (29 cases); index 1% high and 3% (34 cases); dielectric constant κ 3% low and 37% (76 cases); Tauc gap 13% low and 23% (31 cases, and 1 with no value). Over amorphous materials of all sorts, they were 1% high and 2% for 50 bond lengths, and 1% high and 13% for 53 coordination numbers. No formation energy or thermal conductivity was compared. Those cases had ε∞ from VASP's finite field at one k-point, so the index and κ with our DFT code's ε∞ haven't been compared with measurements.", "properties": {"density": {"bar": "met", "least_change_taken_as_resolved": "12%"}, "Young's modulus": {"bar": "missed, with an error in a change of 21% (23% among films), against a bar of 11% and 64% for predicting no change", "least_change_taken_as_resolved": "26%"}, "refractive index": {"bar": "missed, with an error in a change of 4.1% among films, against a bar of 3.5% and 19% for predicting no change", "least_change_taken_as_resolved": "7%"}, "dielectric constant κ": {"bar": "missed, with an error in a change of 37% (45% among films), against a bar of 15% and 90% for predicting no change", "least_change_taken_as_resolved": "57%"}, "mean bond length": {"bar": "missed, with an error in a change of 2.7% among films, against a bar of 2% and 22% for predicting no change", "least_change_taken_as_resolved": "4%"}, "mean coordination number": {"bar": "missed, with an error in a change of 13% (15% among films), against a bar of 10% and 69% for predicting no change", "least_change_taken_as_resolved": "17%"}}}, "atoms_in_the_cell": {"In": 16, "O": 60, "Sn": 11, "W": 2, "Zn": 8}, "density_g_per_cm3": 6.699, "youngs_modulus_gpa": 101.141, "mean_coordination": 5.405, "mean_bond_length_angstrom": 2.09, "formation_energy_ev_per_atom": -1.777, "static_dielectric_constant": 15.837, "refractive_index": 2.162, "bulk_modulus_gpa": 85.305, "shear_modulus_gpa": 38.829, "electronic_dielectric_constant": 4.415, "hse06_gap_between_levels_at_gamma_ev": 2.442, "failures": [], "structure_from_the_learned_potential": {"cubic_cell_side_angstrom": 10.776, "positions_angstrom": {"In": [[3.44, 3.374, 3.609], [8.954, 1.684, 2.013], [2.65, 9.802, 9.066], [7.183, 6.194, 1.148], [8.251, 2.54, 7.162], [0.508, 4.032, 1.858], [10.449, 8.779, 0.157], [4.483, 8.225, 0.666], [7.97, 5.695, 6.786], [10.412, 8.158, 7.502], [9.645, 5.631, 9.447], [0.606, 2.09, 4.719], [8.721, 0.637, 9.727], [5.723, 0.051, 8.864], [1.468, 5.029, 6.405], [6.956, 3.606, 10.046]], "O": [[9.339, 10.496, 0.824], [1.009, 10.242, 10.226], [2.554, 3.826, 1.838], [5.851, 4.627, 0.777], [0.554, 0.102, 2.738], [8.32, 4.272, 8.351], [6.348, 9.563, 4.759], [3.467, 5.311, 7.033], [5.74, 7.183, 9.861], [3.302, 6.454, 1.357], [9.604, 5.558, 5.552], [5.086, 1.914, 10.313], [0.013, 2.319, 0.474], [8.67, 7.094, 8.18], [1.16, 8.754, 4.16], [3.938, 0.116, 7.843], [10.269, 0.456, 5.339], [7.329, 2.099, 3.437], [9.507, 10.011, 8.211], [7.859, 2.008, 0.338], [1.526, 1.653, 6.675], [5.046, 4.353, 4.364], [4.249, 2.672, 6.885], [9.309, 8.626, 5.631], [3.296, 9.973, 5.179], [7.116, 9.994, 10.255], [7.155, 3.836, 5.895], [7.672, 0.835, 5.884], [10.176, 2.878, 3.179], [1.409, 9.467, 7.316], [4.847, 2.428, 2.169], [9.35, 8.182, 2.864], [5.948, 0.015, 2.017], [8.517, 7.88, 0.252], [5.458, 4.401, 8.514], [1.03, 6.989, 6.54], [8.287, 10.56, 3.167], [3.241, 5.178, 9.741], [3.282, 8.863, 2.383], [9.984, 1.871, 8.4], [3.111, 7.823, 9.698], [5.126, 1.22, 4.792], [4.016, 8.047, 7.215], [6.003, 6.348, 6.646], [6.268, 8.0, 1.792], [2.981, 0.693, 1.568], [2.388, 2.228, 9.546], [0.264, 7.298, 9.436], [0.357, 4.509, 8.091], [7.12, 1.589, 8.57], [3.007, 6.829, 4.573], [4.364, 10.166, 10.515], [0.464, 5.832, 3.042], [1.701, 3.876, 4.773], [0.575, 4.853, 10.688], [2.611, 1.464, 4.164], [7.876, 5.513, 3.088], [6.619, 9.275, 7.653], [1.033, 7.642, 1.18], [8.486, 4.922, 0.181]], "Sn": [[5.168, 4.389, 6.368], [10.054, 9.7, 4.041], [1.848, 6.46, 10.502], [2.089, 7.203, 2.871], [2.436, 10.358, 3.337], [9.487, 6.427, 3.813], [0.635, 3.015, 9.387], [4.445, 6.417, 8.511], [3.376, 1.037, 6.158], [7.646, 9.417, 1.421], [2.46, 8.237, 5.93]], "W": [[6.705, 0.528, 4.375], [4.729, 1.045, 1.089]], "Zn": [[3.991, 4.641, 0.818], [1.132, 0.793, 0.811], [6.923, 3.963, 3.819], [0.189, 0.352, 7.281], [3.845, 3.208, 8.832], [7.343, 8.194, 9.246], [5.664, 8.337, 6.204], [8.191, 9.824, 6.711]]}}, "structure_relaxed_by_dft": {"cubic_cell_side_angstrom": 10.737, "positions_angstrom": {"In": [[3.42, 3.364, 3.593], [8.923, 1.695, 1.989], [2.643, 9.768, 9.033], [7.191, 6.164, 1.187], [8.23, 2.504, 7.107], [0.457, 4.069, 1.901], [10.419, 8.732, 0.16], [4.486, 8.185, 0.674], [7.942, 5.643, 6.78], [10.378, 8.115, 7.474], [9.604, 5.612, 9.44], [0.583, 2.096, 4.722], [8.695, 0.619, 9.68], [5.711, 0.041, 8.811], [1.434, 4.997, 6.383], [6.928, 3.585, 10.01]], "O": [[9.323, 10.45, 0.808], [0.997, 10.201, 10.174], [2.502, 3.814, 1.832], [5.849, 4.623, 0.784], [0.552, 0.104, 2.712], [8.297, 4.227, 8.344], [6.302, 9.519, 4.706], [3.438, 5.303, 7.001], [5.728, 7.164, 9.822], [3.305, 6.413, 1.363], [9.6, 5.488, 5.573], [5.059, 1.937, 10.246], [10.715, 2.32, 0.497], [8.643, 7.056, 8.147], [1.159, 8.724, 4.137], [3.921, 0.121, 7.815], [10.239, 0.427, 5.335], [7.274, 2.113, 3.394], [9.454, 9.949, 8.15], [7.801, 1.976, 0.327], [1.519, 1.671, 6.659], [5.024, 4.348, 4.34], [4.228, 2.669, 6.871], [9.271, 8.503, 5.528], [3.292, 9.939, 5.158], [7.084, 9.945, 10.227], [7.127, 3.812, 5.873], [7.643, 0.821, 5.806], [10.102, 2.881, 3.203], [1.406, 9.432, 7.284], [4.808, 2.447, 2.133], [9.313, 8.18, 2.795], [5.928, 0.034, 2.054], [8.491, 7.817, 0.235], [5.457, 4.404, 8.479], [1.017, 6.965, 6.483], [8.266, 10.544, 3.144], [3.232, 5.131, 9.707], [3.281, 8.831, 2.37], [9.955, 1.852, 8.37], [3.106, 7.795, 9.672], [5.08, 1.232, 4.77], [4.001, 8.021, 7.206], [5.989, 6.334, 6.604], [6.256, 7.969, 1.813], [2.972, 0.697, 1.566], [2.354, 2.178, 9.536], [0.282, 7.266, 9.395], [0.357, 4.504, 8.091], [7.099, 1.561, 8.51], [3.052, 6.823, 4.554], [4.359, 10.145, 10.495], [0.438, 5.866, 3.089], [1.684, 3.879, 4.731], [0.573, 4.842, 10.68], [2.576, 1.462, 4.15], [7.859, 5.558, 3.146], [6.601, 9.239, 7.599], [1.04, 7.608, 1.181], [8.487, 4.866, 0.235]], "Sn": [[5.143, 4.381, 6.341], [10.024, 9.685, 3.986], [1.856, 6.423, 10.472], [2.095, 7.172, 2.871], [2.435, 10.328, 3.316], [9.446, 6.504, 3.907], [0.619, 3.008, 9.382], [4.434, 6.385, 8.481], [3.363, 1.04, 6.132], [7.637, 9.368, 1.42], [2.464, 8.206, 5.91]], "W": [[6.648, 0.529, 4.291], [4.717, 1.045, 1.06]], "Zn": [[3.988, 4.588, 0.835], [1.143, 0.81, 0.783], [6.909, 3.977, 3.807], [0.202, 0.346, 7.276], [3.828, 3.172, 8.815], [7.327, 8.162, 9.193], [5.637, 8.304, 6.153], [8.16, 9.78, 6.625]]}}, "run_times": ["r²SCAN response to a field in our DFT code, 4 runs (97 to 102 atoms): 29 to 33 s each on one H100."]}